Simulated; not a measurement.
{"formula": "SbI3", "space_group": "R-3", "property": "an insulator's quasiparticle gap, with spin–orbit coupling", "method": {"name": "G₀W₀ with spin–orbit coupling, starting from the crystal as relaxed in r²SCAN+rVV10", "program": "dft", "run_in": "G₀W₀ with spin–orbit coupling", "as_run": ["G₀W₀ from r²SCAN, by the DFT code, on the structure that r²SCAN+rVV10 relaxed in the DFT code, with the screening's full dependence on frequency and without phonons. Each band edge is then moved as spin–orbit coupling moves it in r²SCAN."], "by_quantity": ["band gap, least direct gap: G₀W₀ from r²SCAN, plus r²SCAN's shift by spin–orbit coupling"], "in_general": "One step of many-body perturbation theory corrects the band edges, usually r²SCAN's. With elements beyond Ni, each then moves as spin–orbit coupling moves it in r²SCAN. Excitons and phonons are left out. On 23 heavy-atom crystals it missed measured gaps by 0.2 eV on average and 0.9 at worst, mostly too wide. Beyond those, CsF's was 0.8 too narrow. Copper's filled d levels make gaps about 1 eV too narrow, probably partly because our basis is incomplete. The DFT code calculates the quasiparticle levels, and r²SCAN's with and without the coupling. Our own scripts extrapolate the first in plane waves and k-points, interpolate them onto the crystal's denser bands, and add the coupling's effect.", "caveats": ["No parameter was fitted to measurement, but r²SCAN is G₀W₀'s usual start here because it came nearest to measured gaps in tests, which may have included this crystal."]}, "notes": ["G₀W₀ from r²SCAN, by the DFT code, on the structure that r²SCAN+rVV10 relaxed in the DFT code, with the screening's full dependence on frequency and without phonons. Each band edge is then moved as spin–orbit coupling moves it in r²SCAN."], "structure": {"cell": {"a": 7.423, "c": 20.701}, "sites": [["Sb", "6c", 0, 0, 0.1683], ["I", "18f", 0.0057, 0.3366, 0.919]], "relaxed_in": "r²SCAN+rVV10", "starting_structure": "a measured one from the Crystallography Open Database"}, "values": {"band_gap_by_G₀W₀_plus_r²SCAN's_shift_by_spin–orbit_coupling_in_eV": 2.57, "least_direct_gap_by_G₀W₀_plus_r²SCAN's_shift_by_spin–orbit_coupling_in_eV": 2.68, "excess_of_the_least_direct_gap_over_the_band_gap_by_G₀W₀_plus_r²SCAN's_shift_by_spin–orbit_coupling_in_eV": 0.11}, "notes_on_the_results": {"notes": ["Band gap in G₀W₀, with spin–orbit coupling: 2.57 eV, indirect, from the zone-boundary point k = (0, 0, 1.5) to a point near k = (0, 0, 0.47). The least direct gap is 2.68 eV, at a point near k = (0, 0, 1.2). Here k is in the reciprocal axes of the conventional cell. Without the coupling the band gap is 3.00 eV. The steps and the error that follow are of that gap.", "In r²SCAN without rVV10, G₀W₀'s two edge states lie 2.30 eV apart. With bare exact exchange in place of r²SCAN's exchange and correlation they would lie 7.3 eV apart, so screening takes back 4.3 eV. The quasiparticles' weights Z are 0.76 at the top and 0.77 at the bottom.", "Convergence: 16 k-points, with the screening and the empty bands cut off at 100 eV, give an unconverged 2.93 eV. Extrapolating the mesh, from 8 and 16 points, changes that by 0.00 eV. Extrapolating the basis, by runs with harder PAW files and cutoffs of up to 260 eV on a coarser mesh, and by a remainder that is fitted to higher cutoffs in small cells, changes it by +0.08 eV. The numerical error is about ±0.05 eV, mostly from the basis."], "on_the_method": {"caveats": ["The numerical error is about ±0.05 eV, mostly from the basis."], "uncertainty_of_the_calculation": {"band gap": "0.05 eV"}}}, "run_times": {"this_calculation": ["G₀W₀@r²SCAN quasiparticle energies with their ground state, 3 runs (8 atoms): from 48 s (4 k-points, 814 bands, 100 eV screening cutoff) to 3.5 min (2×2×2 k-mesh, 814 bands, 100 eV screening cutoff) on 4 vCPUs (AMD EPYC), summing to 6.3 min.", "G₀W₀@r²SCAN quasiparticle energies with their ground state, 2 runs (8 atoms): 2.2 min (16 k-points, 814 bands, 100 eV screening cutoff) and 2.5 min (4 k-points, 1,657 bands, 165 eV screening cutoff) on 16 vCPUs.", "G₀W₀@r²SCAN quasiparticle energies with their ground state (8 atoms, 4 k-points, 3,206 bands, 260 eV screening cutoff): 4.9 min on 60 vCPUs (AMD EPYC).", "r²SCAN+rVV10 single point with band energies, 2 runs (8 atoms, 3×3×3 k-mesh): 12 s (bands at 2 k-points) and 13 s (bands at 4 k-points) on 4 vCPUs (AMD EPYC).", "r²SCAN single point, 2 runs (8 atoms): 3 s (3×3×3 k-mesh) and 8 s (5×5×5 k-mesh) on 4 vCPUs (AMD EPYC).", "r²SCAN single point with band energies, 4 runs (8 atoms, 3×3×3 k-mesh): from 4 s (bands at 4 k-points) to 14 s (bands at 51 k-points) on 4 vCPUs (AMD EPYC), summing to 35 s.", "r²SCAN+SOC single point with band energies (8 atoms, 3×3×3 k-mesh, with a search for the band edges over many further k-points): 2.9 min on 16 vCPUs (AMD EPYC).", "Together these used 7.4 vCPU-hours."]}}